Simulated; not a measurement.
{"formula": "Ti6ZnBi", "space_group": "P-6m2", "property": "Bader charges", "method": {"name": "r²SCAN, with Bader's analysis of the density", "program": "our DFT code", "known_error": "In our tests on over 100 crystals, our DFT code's and VASP's mean charges of an element differed by 0.01 e in the median, and by about 0.3 e at most, in perchlorates, where our DFT code's match a calculation with all the electrons."}, "notes": ["Sites are numbered by element in the order of the structure's list, and are given only where an element's atoms differ by 0.05 e or more.", "A Bader charge is not an oxidation state: in a salt it's usually smaller, and in an alloy it also counts how the atoms share the space.", "Our own script averages the atoms' charges, and gives any maximum of the density on a bond between two like atoms of a non-metal or metalloid to those atoms.", "Electrons between the atoms, as in an electride, count as an atom's unless the density has a maximum there.", "The values leave out spin–orbit coupling."], "caution": "The crystal's structure or ground state is in some doubt; see the notes after the results.", "values": {"mean_charges_e": {"Ti": 0.49, "Zn": -1.19, "Bi": -1.73}, "charges_of_unlike_sites_e": {"Ti1": 0.44, "Ti2": 0.54}, "mean_basin_volumes_Å3": {"Ti": 15.1, "Zn": 21.2, "Bi": 29.5}}, "structure": {"cell": {"a": 5.84, "c": 4.778}, "sites": [["Ti", "3j", 0.5053, 0.4947, 0], ["Ti", "3k", 0.8339, 0.1661, 0.5], ["Zn", "1a", 0, 0, 0], ["Bi", "1d", "1/3", "2/3", 0.5]], "relaxed_in": "r²SCAN", "starting_structure": "a calculated one from the Alexandria database"}, "ground_state": {"method": "r²SCAN", "program": "our DFT code", "energy_above_hull_meV_per_atom": 57, "magnetic_order": "ferrimagnetic"}, "notes_on_the_results": {"notes": ["The remaining notes are on the crystal's structure and ground state.", "DFT often gives a metal weak moments that the real one lacks, so this one's may not be real."]}, "run_times": {"this_property": ["Our DFT code, r²SCAN single point with Bader charges (8 atoms, 891 k-points, spin-polarised): 2.6 min on 4 vCPUs (Intel Xeon)."]}}